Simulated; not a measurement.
{"formula": "PbP7", "space_group": "P2_1/c", "property": "dielectric response", "method": {"name": "r²SCAN perturbation theory, at 0 K", "program": "dft", "known_error": "In our tests of r²SCAN on salts of Pb or Bi, without spin–orbit coupling, the static permittivity was typically 17% from the measured one and up to 68% (12 crystals), and the electronic permittivity was typically 26% too low where it was over 10 (6 crystals)."}, "notes": ["The indices and the reflectance, at normal incidence, hold well below the gap and above the vibrations, and the polarisability is by Clausius and Mossotti's relation. A single permittivity is a mean over directions, and the single index and the reflectance follow from the mean electronic permittivity. The principal indices are listed lowest first, and the birefringence is their spread.", "Tensors have x along a and y in the plane of a and b, and a Born tensor is that of the atom at its site's listed position, with a row for each direction of the field. An element's sites are numbered in the structure's order.", "The listed frequencies are harmonic, at Γ and transverse, with each degenerate set given once. Stability away from Γ wasn't calculated.", "The remaining notes are on the crystal's structure and ground state.", "With spin–orbit coupling a gap in r²SCAN is usually too narrow, so it needn't be nearer the real one than the gap without."], "caution": "Some of these results are doubtful; see the notes after them.", "values": {"static_permittivity": 21.2, "electronic_permittivity": 11.9, "ionic_permittivity": 9.26, "refractive_index": 3.45, "principal_refractive_indices": [3.349, 3.451, 3.548], "birefringence": 0.199, "reflectance_below_the_gap": 0.303, "electronic_polarisability_Å3_per_formula_unit": 33.7, "static_permittivity_tensor": [[19.2, 0, 9.1], [0, 19.7, 0], [9.1, 0, 24.6]], "electronic_permittivity_tensor": [[11.7, 0, 0.6], [0, 11.9, 0], [0.6, 0, 12.1]], "born_charges_e": [{"site": "Pb", "mean": 3.28, "tensor": [[2.51, -0.29, 0.94], [-0.22, 3.91, -0.02], [0.89, -0.14, 3.42]]}, {"site": "P1", "mean": -1.32, "tensor": [[-0.85, -0.27, -0.63], [-0.46, -1.31, -0.85], [-0.38, -0.46, -1.81]]}, {"site": "P2", "mean": -0.26, "tensor": [[-0.27, 0.24, -0.36], [0.21, -0.41, -0.07], [-0.28, 0.08, -0.08]]}, {"site": "P3", "mean": -0.15, "tensor": [[0.33, 0.26, 0.02], [0.43, -0.63, -0.31], [0.38, 0, -0.16]]}, {"site": "P4", "mean": -0.05, "tensor": [[0.05, 0.17, -0.19], [-0.02, -0.5, -0.2], [-0.13, -0.06, 0.3]]}, {"site": "P5", "mean": -0.15, "tensor": [[-0.04, -0.43, -0.13], [-0.02, 0.22, -0.31], [0.06, -0.06, -0.65]]}, {"site": "P6", "mean": -0.29, "tensor": [[-0.12, -0.03, 0.14], [-0.03, -0.48, 0.37], [-0.44, 0.38, -0.26]]}, {"site": "P7", "mean": -1.05, "tensor": [[-1.61, -0.17, 0.21], [-0.25, -0.79, 0.33], [-0.1, 0.04, -0.75]]}], "infrared_active_frequencies_cm-1": [34, 38, 51, 56, 71, 78, 82, 101, 105, 111, 120, 129, 134, 160, 163, 176, 184, 203, 210, 220, 227, 244, 247, 252, 260, 264, 266, 375, 380, 391, 396, 408, 410, 418, 422, 426, 427, 432, 436, 446, 446, 454, 455, 483, 488], "permittivity_that_each_adds": [5.23, 0.26, 0.63, 0.75, 0.71, 0.69, 0.29, 0.0, 0.03, 0.0, 0.01, 0.01, 0.06, 0.0, 0.02, 0.0, 0.01, 0.06, 0.06, 0.02, 0.07, 0.1, 0.05, 0.08, 0.0, 0.01, 0.03, 0.0, 0.0, 0.0, 0.0, 0.0, 0.0, 0.01, 0.0, 0.0, 0.0, 0.0, 0.01, 0.0, 0.0, 0.02, 0.0, 0.0, 0.0], "other_optical_frequencies_cm-1": [31, 39, 47, 53, 63, 64, 95, 113, 122, 125, 139, 142, 147, 151, 158, 161, 175, 184, 202, 207, 219, 224, 225, 232, 252, 254, 268, 269, 375, 375, 407, 411, 412, 413, 421, 422, 425, 431, 433, 435, 447, 448, 449, 451, 461, 464, 484, 487], "highest_polar_longitudinal_frequency_cm-1": 488}, "structure": {"cell": {"a": 9.772, "b": 6.874, "c": 12.757, "beta": 122.73}, "sites": [["Pb", "4e", 0.1979, 0.0182, 0.4368], ["P", "4e", 0.0397, 0.098, 0.8213], ["P", "4e", 0.0507, 0.0857, 0.0868], ["P", "4e", 0.2648, 0.571, 0.4032], ["P", "4e", 0.2954, 0.5499, 0.6882], ["P", "4e", 0.3616, 0.0694, 0.8002], ["P", "4e", 0.4004, 0.0845, 0.0878], ["P", "4e", 0.4134, 0.1215, 0.361]], "relaxed_in": "r²SCAN", "starting_structure": "a calculated one from the Materials Project"}, "ground_state": {"method": "r²SCAN", "program": "dft", "energy_above_hull_meV_per_atom": 0, "magnetic_order": "none"}, "notes_on_the_results": {"notes": ["The least direct gap is only 1.33 eV in r²SCAN, whose gaps are usually too narrow, and spin–orbit coupling is left out, so the electronic permittivity and the figures that follow from it may be far off.", "Of the 9.26 that the ions add to the mean permittivity, 5.23 comes from the vibration at 34 cm⁻¹ (kinetic energy 61% Pb and 39% P) and 0.75 from that at 56 cm⁻¹ (71% Pb and 29% P). The polar vibrations' mean frequency, weighted by what each adds and taken over inverse squares, is 41 cm⁻¹.", "The lowest optical vibration's kinetic energy is 97% Pb, and the highest one's 100% P.", "The structure's symmetry forbids piezoelectricity.", "The remaining notes are on the crystal's structure and ground state.", "Another structure of this formula, one built by analogy in space group P1, is large and not calculated here, and lies about 8 meV per atom below the crystal by learned potentials' estimate. That is too little for an estimate to count, so the energy above the hull may be too low. The estimate rests on a structure that a learned potential relaxed, and DFT didn't.", "Spin–orbit coupling narrows the gap in r²SCAN little, if at all. In our tests on such compounds of Pb, Bi or Po, that gap was typically 20 to 30% narrower than HSE06's, which may itself be too wide."]}, "run_times": {"this_property": ["r²SCAN DFPT Γ-point phonons, permittivity and Born charges with their ground state (32 atoms, 36 k-points, further k-points of its own for the field's response): 4.9 min on 16 vCPUs (Intel Xeon).", "r²SCAN DFPT Γ-point phonons with their ground state (32 atoms, 147 k-points): 16 min on 16 vCPUs (Intel Xeon).", "Together these used 5.5 vCPU-hours."]}}